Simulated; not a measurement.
{"material": "amorphous Zn₅₇Mg₂₀Ga₁₄Al₉ oxide", "nominal_atomic_percent": {"Al": 4.26, "Ga": 6.62, "Mg": 9.46, "O": 52.72, "Zn": 26.95}, "how_its_cells_were_made": "The learned potential PET-MAD-S 1.6 cooled 6 melts of about 100 atoms (starting temperature 2600 to 3000 K) at 57 to 66 K/ps, with its pressure corrected to DFT's, to 45% of their starting temperature, and then to 300 K in a few ps. VASP, in r²SCAN+rVV10 without spin, then relaxed each glass's atoms and volume at 0 K. Springs kept the hot anions from pairing. So fast a quench leaves more disorder than a real glass has, and the composition may really crystallise or unmix.", "cell": "Number 4 of 6. One cell's values scatter about the glass's.", "atoms_in_the_cell": {"Al": 4, "Ga": 8, "Mg": 9, "O": 54, "Zn": 27}, "structure": {"method": "A learned potential's quench, last relaxed in r²SCAN+rVV10 by our DFT code.", "cubic_cell_side_angstrom": 10.652, "positions_angstrom": {"Al": [[3.66, 3.95, 7.99], [6.46, 10.61, 7.91], [9.86, 4.34, 8.34], [1.76, 6.29, 1.51]], "Ga": [[2.34, 7.52, 4.39], [9.32, 1.23, 2.93], [8.12, 9.47, 3.4], [9.82, 1.96, 10.51], [6.74, 2.02, 0.96], [9.21, 3.69, 5.14], [9.79, 7.49, 8.21], [10.26, 8.85, 5.38]], "Mg": [[6.37, 7.99, 8.31], [0.39, 10.34, 8.31], [0.72, 3.3, 3.03], [7.49, 8.03, 5.71], [8.99, 0.95, 6.19], [6.68, 7.45, 1.91], [3.38, 3.09, 3.95], [1.38, 0.81, 1.21], [6.94, 5.49, 7.63]], "O": [[1.52, 4.58, 1.65], [9.83, 10.13, 2.75], [6.19, 9.34, 6.69], [2.18, 1.47, 3.0], [6.05, 6.27, 9.29], [6.43, 5.86, 2.92], [0.05, 1.01, 7.04], [1.66, 3.35, 4.85], [4.23, 3.04, 2.11], [7.04, 9.61, 9.29], [6.56, 8.5, 3.87], [9.72, 4.53, 3.55], [4.08, 10.05, 3.33], [7.55, 0.65, 3.1], [0.06, 8.68, 7.15], [3.22, 4.39, 9.66], [4.93, 2.14, 4.86], [8.13, 7.22, 7.55], [10.59, 3.35, 9.61], [9.13, 7.69, 4.39], [1.01, 6.47, 5.0], [3.93, 7.75, 5.21], [4.31, 4.81, 4.38], [4.26, 7.9, 8.3], [5.37, 3.92, 7.55], [8.71, 9.9, 5.33], [10.11, 8.37, 9.85], [8.13, 4.28, 8.6], [2.34, 6.93, 10.55], [0.04, 5.9, 8.58], [2.83, 5.37, 7.25], [2.58, 1.88, 0.04], [8.14, 1.31, 0.03], [7.43, 3.5, 5.33], [6.1, 3.25, 10.31], [10.39, 2.13, 1.68], [10.57, 0.32, 10.2], [10.25, 4.06, 6.62], [2.21, 9.96, 8.87], [8.12, 5.94, 0.9], [2.86, 2.46, 7.52], [2.83, 7.1, 2.66], [7.95, 8.87, 1.34], [1.98, 9.6, 1.27], [5.11, 8.11, 0.86], [7.53, 1.26, 7.48], [3.37, 10.47, 5.96], [9.7, 1.99, 4.56], [1.22, 9.08, 4.37], [6.1, 6.38, 6.14], [4.91, 0.72, 8.27], [7.11, 3.14, 2.37], [0.2, 7.1, 1.9], [5.42, 0.74, 0.9]], "Zn": [[7.09, 4.99, 10.28], [8.79, 9.97, 10.48], [4.11, 1.04, 2.29], [1.53, 8.77, 10.24], [1.42, 4.91, 5.94], [9.32, 7.37, 0.68], [4.32, 1.43, 6.51], [4.21, 3.08, 0.19], [2.42, 0.05, 4.3], [0.61, 8.96, 2.45], [5.06, 9.49, 4.95], [5.59, 4.08, 5.6], [5.31, 6.59, 4.32], [6.12, 9.71, 0.37], [1.22, 2.2, 6.31], [4.26, 6.66, 6.81], [6.7, 2.06, 4.09], [3.12, 1.03, 9.08], [4.4, 7.01, 10.06], [10.25, 6.36, 3.67], [3.67, 8.77, 1.96], [1.94, 5.94, 8.94], [8.11, 4.82, 2.48], [1.61, 3.61, 10.64], [6.78, 2.73, 8.45], [5.36, 4.38, 2.67], [3.46, 9.4, 7.5]]}}, "density": {"method": "The volume that VASP's r²SCAN+rVV10 gave after the learned potential's quench.", "known_error": "It was 4% from the measured density (root mean square) in 45 oxide glasses and dense films.", "g_per_cm3": 4.83}, "thermal_conductivity": {"method": "Calculated by the harmonic theory of Allen and Feldman, in r²SCAN+rVV10 without spin, by our plane-wave PAW DFT code. That relaxed the cell's atoms again at its volume, to 0.003 eV/Å, and found its force constants by perturbation theory, at 500 eV and Γ. They were interpolated to 4×4×4 wavevectors, with the long-ranged forces of the Born charges. A mode's diffusivity sums its couplings to the others by the heat flux, and we gave that sum's delta function a Gaussian's standard deviation of 1 meV, which is four spacings of the lower half of the modes. The modes have Bose–Einstein statistics, and the structure is frozen at every temperature. Anharmonicity, the long free paths of sound waves, any electrons' heat and a film's interfaces are left out.", "known_error": "It usually reads low, and it failed its check on films. For about 55 bulk oxide glasses at room temperature, it gave a median 0.8 of the measured value, and 0.65 to 1.1 for eight in ten. About a quarter of those were measured as diffusivities, which we multiplied by our own heat capacities. For 19 oxide and nitride films the median was 0.8 too, but that range was 0.5 to 1.6, and it predicted the changes between one laboratory's films no better than assuming none. In–Zn and In–Ga–Zn oxides read 0.45 to 0.75, and no oxide of Hf or Zr could be checked. Other temperatures are nearly unchecked, and the cold values can be much lower still, as Si₃N₄'s was at 100 K.", "at_300_k_w_per_m_k": 0.841, "along_x_y_and_z_at_300_k_w_per_m_k": [0.804, 0.897, 0.822], "by_temperature_w_per_m_k": {"100 K": 0.473, "150 K": 0.625, "200 K": 0.726, "250 K": 0.794, "300 K": 0.841, "400 K": 0.898, "500 K": 0.929, "600 K": 0.948}}, "dielectric_response": {"method": "Perturbation theory in r²SCAN+rVV10 by our DFT code, on a shifted 2×2×2 mesh, with the ions' part from the harmonic modes at Γ. One soft mode can dominate that part in a cell.", "known_error": "These weren't themselves checked against measurements. In 356 oxide cells both constants were a median 2% above those of a method in VASP, whose static constant erred by about 25% against measured oxides. That one was 1.6 to 1.8 times too high for five of nine films with much La or Zr, and only 0.4 to 0.6 of the four highest measured constants, those of Nb₂O₅, SrTa₂O₆, LaLuO₃ and a bismuth borate.", "electronic_dielectric_constant": 3.63, "static_dielectric_constant": 13.3, "mean_born_charges_e": {"Al": 2.63, "Ga": 2.78, "Mg": 2.02, "O": -1.97, "Zn": 2.04}}, "run_times": ["r²SCAN+rVV10 relaxation, perturbation theory with a field and Allen–Feldman sums in our DFT code (102 atoms): 736 s on 16 vCPUs (AMD EPYC)."]}